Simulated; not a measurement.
{"formula": "SrCl2", "space_group": "Fm-3m", "property": "relaxed structure and ground state", "method": {"name": "revPBE+D3", "program": "dft", "in_general": "The crystal is relaxed with density functional theory in a plane-wave PAW code, using revPBE+D3, with spin. That is revPBE, a GGA functional, with the D3(BJ) correction for dispersion forces. DFT starts from a learned potential's guess (PET-MAD or PET-OMat) where that lies near the starting structure, and from the starting structure too where the guess goes far. A few collinear magnetic orders are tried wherever a moment survives, and the relaxation keeps the starting symmetry unless such an order lowers it. All this is at 0 K, for perfectly ordered crystals, without zero-point energy, spin–orbit coupling or a Hubbard U."}, "structure": {"cell": {"a": 6.981}, "sites": [["Sr", "4a", 0, 0, 0], ["Cl", "8c", 0.25, 0.25, 0.25]], "relaxed_in": "revPBE+D3", "starting_structure": "a measured one from the Crystallography Open Database", "before_relaxation": {"space_group": "Fm-3m", "cell": {"a": 6.971}, "sites": [["Sr", "4a", 0, 0, 0], ["Cl", "8c", 0.25, 0.25, 0.25]]}}, "values": {"volume_Å3_per_atom": 28.35, "density_g_per_cm3": 3.1, "formation_energy_eV_per_atom": -2.702, "band_gap_eV": 5.62, "least_direct_gap_eV": 5.71, "magnetic_order": "none"}, "measured": ["Measured at an unlisted temperature: a = 6.971 Å (Brauer and Müller, Zeitschrift für anorganische und allgemeine Chemie 295, 218, 1958; COD 1541509). The relaxed volume is 0.4% larger."], "notes_on_the_results": {"notes": ["Relaxed SrCl₂: space group Fm-3m, 3 atoms in the primitive cell, 28.35 Å³ per atom, 3.10 g/cm³", "Neighbours: Sr has 8 Cl at 3.02 Å [SrCl₈ cube]. Cl has 4 Sr at 3.02 Å.", "Formation energy: −2.702 eV per atom, from fcc Sr (space group Fm-3m) and Cl₂ molecules.", "Magnetism: no moments survive from a start with parallel spins.", "Band gap (revPBE+D3): 5.62 eV, indirect, from X to Γ. The least direct gap is 5.71 eV, at X."]}, "run_times": {"this_calculation": ["revPBE+D3 single point, 2 runs (3 atoms): 2 s (432 k-points) and 4 s (5×5×5 k-mesh, spin-polarised) on 4 vCPUs (Intel Xeon).", "revPBE+D3 relaxation (3 atoms, 5×5×5 k-mesh, 3 steps): 1 s on 4 vCPUs (AMD EPYC).", "revPBE+D3 single point with band energies, 2 runs (3 atoms, 5×5×5 k-mesh): 5 s (bands at 18 k-points) and 6 s (bands at 47 k-points) on 4 vCPUs (Intel Xeon).", "s-dftd3, D3 dispersion energies at several volumes (3 atoms): 1 s on 4 vCPUs (AMD EPYC).", "Together these used 76 vCPU-seconds."]}}